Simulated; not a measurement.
{"formula": "LaMn7O12", "space_group": "Im-3", "property": "surface energy and work function", "of": {"face": "(2 1 1)", "terminations": ["O, with LaMn (out of LaMn3) at 0.13 Å, O at 0.26 Å, O at 0.54 Å and O at 1.16 Å beneath it as cut", "O, with 2 Mn (out of LaMn3) at 0.62 Å and O at 1.03 Å beneath it as cut"]}, "method": {"name": "r²SCAN on a slab", "program": "dft"}, "notes": ["The cut isn't flat, but goes round some atoms.", "The cut breaks 14.7 Mn–O (1.94 to 1.99 Å) and 8.8 La–O (2.65 Å) bonds per nm², besides 8.8 Mn–O (2.80 Å) contacts, for the two new faces together.", "The slab's two sides differ, so its energy and stress are their means, and any pair of numbers is in the order of the terminations.", "The slab is bare and stoichiometric. A learned potential (PET-OMat) chose its cut and starting positions, from which r²SCAN relaxed it, with its middle held.", "The remaining notes are on the crystal's structure and ground state.", "Without a U, r²SCAN can turn an insulating oxide or halide with moments into a metal.", "r²SCAN can give a metal moments that are too large, or that the real one lacks, and can choose the wrong order.", "r²SCAN's large moments on Mn made several metals' volumes over 5% too large in our tests."], "caution": "Some of these results are doubtful; see the notes after them.", "structure": {"cell": {"a": 7.457}, "sites": [["La", "2a", 0, 0, 0], ["Mn", "6b", 0, 0.5, 0.5], ["Mn", "8c", 0.25, 0.25, 0.25], ["O", "24g", 0, 0.176, 0.3093]], "relaxed_in": "r²SCAN", "starting_structure": "a calculated one from the Materials Project", "slab": {"atoms": 80, "thickness_A": 12.2, "surface_cell": {"a": 6.46, "b": 10.55, "gamma": 90.0}}}, "values": {"mean_surface_energy_J_per_m2": null, "work_function_eV": null}, "ground_state": {"method": "r²SCAN", "program": "dft", "energy_above_hull_meV_per_atom": 5, "magnetic_order": "ferromagnetic"}, "notes_on_the_results": {"notes": ["The slab, or the cell that it's set against, may not have kept the crystal's state of spins and orbitals. So its figures are unreliable, and none is given as a value.", "In r²SCAN+U (U = 1.7 eV on Mn) the crystal is a metal. Here it's relaxed and cut without the U, which our slabs keep only for closed shells, or for magnets with a clear gap. The slab's d or f electrons may still have settled in other orbitals than the crystal's, which isn't checked directly.", "The remaining notes are on the crystal's structure and ground state.", "The crystal's relaxation began in space group C2/m with 20 atoms in the primitive cell, and ended within 0.03 Å of the higher symmetry of space group Im-3."], "on_the_method": {"known_error": "None applies, since it gives no value."}}, "run_times": {"this_property": ["The learned potential PET-OMat, first guess at the structure, which DFT may not use (20 atoms): 6 s on 4 vCPUs (AMD EPYC).", "The learned potential PET-OMat, screening and relaxations of candidate slabs, 4 runs: from 72 s (at most 96 atoms, 1 face) to 3.8 min (at most 148 atoms, 5 faces) on 16 vCPUs (AMD EPYC), summing to 9.8 min.", "r²SCAN relaxation in a fixed cell, 4 runs (spin-polarised, cell with vacuum): from 46 s (40 atoms, 36 k-points, 5 steps) to 4.0 min (80 atoms, 24 k-points, 6 steps) on 16 vCPUs (AMD EPYC), summing to 9.8 min.", "r²SCAN single point, 7 runs (spin-polarised): from 1.8 min (20 atoms, 1,053 k-points) to 7.8 min (60 atoms, 64 k-points, cell with vacuum) on 16 vCPUs, summing to 26 min.", "Together these used 12 vCPU-hours.", "These runs were for 4 cuts of its faces together."]}}